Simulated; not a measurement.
{"formula": "MnIF", "space_group": "P2_1/c", "property": "band gap", "method": {"name": "HSE06, without phonons or spin–orbit coupling, but for the values that name the coupling", "program": "dft"}, "notes": ["Whether the gap is direct is judged in the zone of the magnetic cell, which is twice as large as the crystal's primitive cell and folds its bands.", "Excitations within a partly filled d shell can absorb light far below this gap.", "That is with the moments along c, and is only an estimate, since a magnet's band edges may be other states in the two methods.", "The remaining notes are on the crystal's structure and ground state.", "r²SCAN+U+rVV10 can choose the wrong magnetic order, or give one to a crystal that really has none."], "caution": "The crystal's structure or ground state is in some doubt; see the notes after the results.", "structure": {"cell": {"a": 6.755, "b": 7.125, "c": 6.333, "beta": 110.11}, "sites": [["Mn", "4e", 0.02, 0.1347, 0.228], ["I", "4e", 0.3095, 0.0752, 0.6817], ["F", "4e", 0.097, 0.6366, 0.6301]], "relaxed_in": "r²SCAN+U+rVV10 (U = 1.7 eV on Mn)", "starting_structure": "a calculated one from the Alexandria database"}, "values": {"band_gap_eV": 4.35, "gap_type": "indirect, but nearly direct", "least_direct_gap_eV": 4.38, "band_gap_with_spin_orbit_eV": 4.24, "sizes_of_the_largest_moments_within_atomic_spheres_μB": {"Mn": 4.23}}, "ground_state": {"method": "r²SCAN+U+rVV10", "program": "dft", "energy_above_hull_meV_per_atom": 53, "band_gap_eV": 3.71, "band_gap_with_spin_orbit_eV": 3.6, "magnetic_order": "antiferromagnetic"}, "notes_on_the_results": {"notes": ["The gap with spin–orbit coupling is HSE06's, less the 0.11 eV that the coupling takes from the gap in r²SCAN+U+rVV10 on this structure.", "The remaining notes are on the crystal's structure and ground state.", "The ground state's band edges weren't searched for again with spin–orbit coupling, so its gap with that may be too wide."], "on_the_method": {"known_error": "We have no test on such salts of divalent manganese, and in our tests on ten ionic halides without moments, to which it gave 4 to 6 eV, HSE06 was 1.1 to 2.6 eV narrower than the measured band gap."}}, "run_times": {"this_property": ["HSE06 single point with band energies (24 atoms, 12 k-points, bands at 10 k-points, spin-polarised): 2.6 min on 16 vCPUs (Intel Xeon)."]}}